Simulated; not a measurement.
{"formula": "RhPd2Zn3", "space_group": "P4/mmm", "property": "optical response and colour of a metal", "method": {"name": "r²SCAN", "program": "dft", "known_error": "In our tests on 21 metals, its reflectance near 633 nm missed the measured one by 4 percentage points in the median, but by 19 to 28 in copper, TiN and AuAl₂, and in an earlier test by 38 in VN."}, "notes": ["The spectrum is that of independent particles, without local fields or spin–orbit coupling. The free electrons' damping isn't calculated, but taken as 0.1 eV. The transitions between bands are smeared by 0.1 eV, and their lifetimes, which would smooth peaks and dips, are left out.", "A reflectance is a flat surface's at normal incidence, and the colour is that of its mirror reflection in daylight. They and ε are means over polarisations. The film is free-standing and has that mean ε, and the sunlight is AM1.5G. The sphere is far smaller than the wavelength, and a value for a range is a mean over photon energy.", "The lowest plasmon is taken as the first energy at which ε₁ rises through zero with an ε₂ under 2, or under 5 if that zero is sharp."], "values": {"unscreened_plasma_energy_of_free_electrons_eV": 5.54, "least_unscreened_plasma_energy_over_polarisations_eV": 5.3, "polarisation_of_plasmon_and_onset": "none, as they are those of the mean ε", "lowest_plasmon_eV": null, "interband_onset_eV": null, "reflectance_percent": {"450 nm": 48, "550 nm": 58, "633 nm": 58, "650 nm": 59}, "permittivity_at_633_nm": {"ε1": -5.9, "ε2": 17}, "interband_ε2": {"0.5 eV": 23, "0.75 eV": 23, "1 eV": 27, "1.25 eV": 26, "1.5 eV": 23, "2 eV": 16, "3 eV": 9.9, "5 eV": 5.9}, "plasmonic_quality_−ε1/ε2_at_633_nm": 0.34, "colour_CIELAB": {"L*": 80, "a*": -2, "b*": 8, "C*": 8}, "sunlight_absorbed_by_an_opaque_piece_percent": 39, "daylight_through_a_10_nm_film_percent": 29, "width_of_hyperbolic_range_eV": 0.0, "absorption_of_a_small_sphere_in_water_um2_per_um3": {"400 to 700 nm": 21, "700 to 1350 nm": 5.6}, "mean_interband_ε2_from_800_to_2500_nm": 25}, "structure": {"cell": {"a": 3.024, "c": 8.971}, "sites": [["Rh", "1a", 0, 0, 0], ["Pd", "2g", 0, 0, 0.3328], ["Zn", "1d", 0.5, 0.5, 0.5], ["Zn", "2h", 0.5, 0.5, 0.1595]], "relaxed_in": "r²SCAN", "starting_structure": "a calculated one from the Alexandria database"}, "ground_state": {"method": "r²SCAN", "program": "dft", "energy_above_hull_meV_per_atom": 1, "magnetic_order": "none"}, "notes_on_the_results": {"notes": ["The free electrons' plasma energy is 5.54 eV (5.7 across c and 5.3 along c). The mean ε₁ first rises through zero at 4.38 eV, but with an ε₂ of 5.5 that is too damped to count as a plasmon. The mean ε has no plasmon up to 24 eV.", "Up to 8 eV, the mean ε₂ of the transitions between bands has local peaks of 28 at 1.1 eV and 6.8 at 5.3 eV. It is already over 1 at 0.3 eV, the lowest energy that is looked at, so no onset is given.", "At 633 nm, depending on the polarisation, it reflects 62% across c and 52% along c, a contrast of 10 points.", "Between 0.5 and 5 eV, a small sphere of it in water absorbs with its most prominent peak at 4.32 eV, where its cross-section for each volume is 61 μm² per μm³ and ε is −1.3 + 6.0i for the polarisation that absorbs most. The sphere's plasmon needs ε₁ near −3.5 and a small ε₂.", "From 4.27 eV to 4.62 eV, ε₁ is negative for one polarisation and positive for another, and that is the widest of several such stretches. But to count as hyperbolic it has to be larger in size than ε₂ in both, and no such range is 0.05 eV wide. Within that stretch it comes nearest at 4.48 eV, where ε is 1.0 + 5.7i across c and −0.90 + 4.9i along c."]}, "run_times": {"this_property": ["r²SCAN single point with independent-particle optics (6 atoms, 726 k-points, 42 empty bands, k·p interpolation between the k-points): 7.3 min on 4 vCPUs (AMD EPYC)."]}}